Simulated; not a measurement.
{"material": "Ta₂C on Ge(001)", "family": "metallic compounds on silicon and germanium", "design": {"semiconductor": "Ge", "face": "(001)", "contact": "Ta2C"}, "name": "Ta₂C on Ge(001)", "semiconductor": "Ge", "semiconductor_face": "(001)", "contact": "Ta2C", "contact_structure": "relaxed from COD 8101059", "contact_space_group": "P-3m1", "spin": "none, so any magnetic order is left out", "terminating_element": null, "segregated_element": null, "method": "Periodic cells of alternating semiconductor and contact, each with two interfaces and its own orientation of the contact, which takes the strain. The learned potential PET-MAD chose each cell's endings and arrangement. Our DFT code then relaxed all but the semiconductor's middle in r²SCAN (PAW, 480 eV). A barrier joins r²SCAN's Fermi level to the bulk's HSE06 band edges through the electrostatic potential in that middle, with spin–orbit coupling in the valence edge. It and the interface energy are means of the cell's two interfaces. The interface energy is against the bulk semiconductor and the strained contact, whose strain energy is the learned potential's, at the chemical potentials given, which are in the middle of any range that is left free, and against the pure element for any added atoms. That with no reservoir has each cell at the potentials that favour it least, of those that the two crystals allow. A relaxation has settled once its forces are under 0.12 eV/Å and the next step promises under 0.03 eV, or once they are under 0.35 eV/Å and two steps have gained under 0.03 eV.", "check_against_measurements": {"summary": "This method failed its comparison with measurements on such contacts. Against published barriers of 12 compound contacts on Si and Ge, half of them sputtered nitrides and most with one reading, it was 0.30 eV off (root mean square). The difference between two contacts was 0.36 eV off, which is worse than the 0.26 eV of predicting none, and had the right sign in only 7 of 18 pairs that differ by 0.2 eV or more. Three of the nitrides, including the worst miss, had an amorphous layer at the interface, which the calculation lacks, but it fails without them too. SiGe and interface energies are unchecked. So these values are this method's, and aren't known to be a real contact's.", "properties": {}}, "known_limit": "In the comparison with measurements, six of the seven contacts on Ge whose electron barriers were calculated under 0.35 eV measure 0.49 to 0.60 eV. So a low calculated electron barrier on Ge, or a high one for holes, is probably not a real contact's.", "notes": ["every interface is clean and at 0 K; the search lets the outer 3 to 4 Å of each crystal mix, which for a reactive metal can take up most or all of the contact, as that may be only 11 Å thick", "the search is short and can miss the lowest arrangement, and the barriers have no image lowering or band bending", "the k-mesh is shifted to leave out the zone's centre, so states at a band's very edge aren't sampled; a negative barrier means that the Fermi level lies in the band, and its size is rough", "VASP supplied the band edges' small steps from the k-mesh to the true extrema, and the spin–orbit shift"], "caution": "Some of these results are doubtful; see the notes after them.", "electron_barrier_eV": 0.51, "hole_barrier_eV": 0.14, "hse06_band_gap_eV": 0.65, "interface_energy_J_per_m2": 1.36, "interface_energy_with_no_reservoir_J_per_m2": 1.41, "values_are": "means over the cells", "cells_without_a_result": 0, "barrier_standard_error_eV": 0.1, "barrier_standard_error_is": "from the 0.14 eV by which such a contact's cells usually scatter", "chemical_potentials_against_the_elements_eV": {"Ge": 0.0, "Ta": -0.55, "C": -1.1}, "cells": [{"contact_face": "(0001)", "contact_strains_percent": [1.5, -5.3], "area_angstrom2": 96.6, "formula": "C36Ge95Ta72", "electron_barrier_eV": 0.52, "hole_barrier_eV": 0.14, "interface_energy_J_per_m2": 1.25, "rough_electron_barriers_at_the_semiconductors_upper_and_lower_faces_from_the_field_in_its_middle_eV": [0.32, 0.71], "depth_of_the_deepest_atom_whose_bonding_differs_from_the_bulks_angstrom": 4.1, "k_mesh": [4, 4, 1], "largest_force_eV_per_angstrom": 0.104, "relaxation_settled": true, "thickest_mixed_layer_angstrom": 0.0, "contact_atoms": 108, "contact_atoms_over_3.6_angstrom_from_the_semiconductors": 84, "structure_from_the_learned_potential": {"lattice_angstrom": [[4.013, 8.027, 0.0], [-8.027, 8.027, 0.0], [-1.351, -3.106, 36.663]], "species": ["Ta", "Ta", "Ta", "Ta", "Ta", "Ta", "Ta", "Ta", "Ta", "Ta", "Ta", "Ta", "C", "C", "C", "C", "C", "C", "C", "C", "C", "C", "C", "C", "Ta", "Ta", "Ta", "Ta", "Ta", "Ta", "Ta", "Ta", "Ta", "Ta", "Ta", "Ta", "Ge", "Ge", "Ge", "Ge", "Ge", "Ge", "Ge", "Ge", "Ge", "Ge", "Ge", "Ge", "Ge", "Ge", "Ge", "Ge", "Ge", "Ge", "Ge", "Ge", "Ge", "Ge", "Ge", "Ge", "Ge", "Ge", "Ge", "Ge", "Ge", "Ge", "Ge", "Ge", "Ge", "Ge", "Ge", "Ge", "Ge", "Ge", "Ge", "Ge", "Ge", "Ge", "Ge", "Ge", "Ge", "Ge", "Ge", "Ge", "Ge", "Ge", "Ge", "Ge", "Ge", "Ge", "Ge", "Ge", "Ge", "Ge", "Ge", "Ge", "Ge", "Ge", "Ge", "Ge", "Ge", "Ge", "Ge", "Ge", "Ge", "Ge", "Ge", "Ge", "Ge", "Ge", "Ge", "Ge", "Ge", "Ge", "Ge", "Ge", "Ge", "Ge", "Ge", "Ge", "Ge", "Ge", "Ge", "Ge", "Ge", "Ge", "Ge", "Ge", "Ge", "Ge", "Ge", "Ta", "Ta", "Ta", "Ta", "Ta", "Ta", "Ta", "Ta", "Ta", "Ta", "Ta", "Ta", "C", "C", "C", "C", "C", "C", "C", "C", "C", "C", "C", "C", "Ta", "Ta", "Ta", "Ta", "Ta", "Ta", "Ta", "Ta", "Ta", "Ta", "Ta", "Ta", "Ta", "Ta", "Ta", "Ta", "Ta", "Ta", "Ta", "Ta", "Ta", "Ta", "Ta", "Ta", "C", "C", "C", "C", "C", "C", "C", "C", "C", "C", "C", "C", "Ta", "Ta", "Ta", "Ta", "Ta", "Ta", "Ta", "Ta", "Ta", "Ta", "Ta", "Ta"], "cartesian_positions_angstrom": [[2.281, 8.689, -13.812], [-6.739, 8.692, -13.81], [-4.067, 14.031, -13.812], [-5.075, 6.006, -13.806], [-5.404, 11.361, -13.808], [0.942, 6.003, -13.806], [-2.059, 6.005, -13.808], [-0.401, 3.332, -13.798], [-3.401, 3.322, -13.795], [-0.733, 8.683, -13.788], [-2.402, 11.362, -13.796], [-3.732, 8.688, -13.788], [2.415, 6.897, -12.537], [-6.629, 6.896, -12.531], [-0.276, 1.565, -12.528], [1.051, 4.233, -12.534], [-1.93, 4.22, -12.527], [-0.947, 12.256, -12.526], [0.738, 9.589, -12.515], [-3.941, 12.252, -12.525], [-3.607, 6.888, -12.514], [-5.28, 9.602, -12.511], [-0.605, 6.882, -12.505], [-2.279, 9.601, -12.496], [0.88, 7.792, -11.275], [1.202, 2.462, -11.267], [-5.176, 7.789, -11.264], [-3.478, 5.116, -11.277], [3.877, 7.82, -11.27], [2.52, 5.107, -11.269], [-0.818, 10.483, -11.233], [-2.145, 7.794, -11.227], [-1.808, 2.45, -11.21], [-2.479, 13.161, -11.202], [-3.811, 10.488, -11.216], [-0.494, 5.127, -11.2], [-0.557, 8.797, -9.201], [-3.823, 8.772, -9.153], [-4.166, 14.09, -9.177], [-6.555, 8.842, -9.118], [-2.22, 6.237, -9.105], [-4.905, 6.039, -9.112], [2.245, 8.7, -9.067], [1.181, 6.122, -9.072], [-1.953, 11.63, -8.94], [-5.886, 11.545, -8.928], [-1.869, 3.727, -8.844], [3.952, 8.036, -7.261], [-3.932, 11.919, -7.316], [0.104, 3.956, -7.294], [-3.946, 3.91, -7.292], [-0.776, 8.072, -6.859], [-3.315, 8.057, -6.843], [0.001, 2.019, -5.701], [-0.031, 5.942, -5.739], [-0.009, 10.064, -5.655], [-3.984, 5.921, -5.727], [-4.0, 10.066, -5.634], [-4.007, 13.971, -5.749], [-6.02, 6.02, -4.257], [-6.02, 10.033, -4.257], [2.007, 6.02, -4.257], [-2.007, 2.007, -4.257], [-2.007, 6.02, -4.257], [-2.007, 10.033, -4.257], [-6.02, 8.027, -2.838], [-6.02, 12.04, -2.838], [2.007, 8.027, -2.838], [-2.007, 4.013, -2.838], [-2.007, 8.027, -2.838], [-2.007, 12.04, -2.838], [-4.013, 4.013, -1.419], [-4.013, 8.027, -1.419], [-4.013, 12.04, -1.419], [-8.027, 8.027, -1.419], [0.0, 4.013, -1.419], [0.0, 8.027, -1.419], [-4.013, 6.02, 0.0], [-4.013, 10.033, 0.0], [-4.013, 14.047, 0.0], [0.0, 2.007, 0.0], [0.0, 6.02, 0.0], [0.0, 10.033, 0.0], [-2.007, 2.007, 1.419], [-2.007, 6.02, 1.419], [-2.007, 10.033, 1.419], [-6.02, 6.02, 1.419], [-6.02, 10.033, 1.419], [2.007, 6.02, 1.419], [-2.007, 4.013, 2.838], [-2.007, 8.027, 2.838], [-2.007, 12.04, 2.838], [-6.02, 8.027, 2.838], [-6.02, 12.04, 2.838], [2.007, 8.027, 2.838], [-8.027, 8.027, 4.257], [0.0, 4.013, 4.257], [0.0, 8.027, 4.257], [-4.013, 4.013, 4.257], [-4.013, 8.027, 4.257], [-4.013, 12.04, 4.257], [-0.0, 2.003, 5.763], [0.004, 6.023, 5.713], [0.007, 10.037, 5.777], [-4.016, 5.969, 5.634], [-4.01, 10.027, 5.653], [-4.033, 14.1, 5.633], [-6.034, 6.032, 7.021], [-2.05, 5.98, 7.094], [2.041, 6.137, 7.112], [-5.954, 10.025, 7.175], [-2.077, 10.026, 7.191], [-1.993, 2.011, 7.275], [-5.312, 12.14, 8.296], [-2.808, 12.13, 8.316], [-5.251, 7.934, 8.372], [-2.746, 7.936, 8.388], [-2.102, 4.096, 8.73], [2.096, 8.014, 8.864], [-3.769, 4.35, 10.645], [-0.519, 4.484, 10.645], [-4.244, 15.278, 10.65], [-0.96, 9.997, 10.66], [0.834, 1.984, 10.664], [0.434, 7.249, 10.655], [-4.016, 9.923, 10.683], [-5.75, 12.382, 10.711], [-2.561, 12.503, 10.725], [-2.282, 7.279, 10.734], [-5.502, 7.386, 10.749], [2.002, 9.903, 10.792], [-4.254, 13.513, 12.765], [-2.237, 5.488, 12.777], [-5.24, 5.515, 12.794], [0.773, 5.496, 12.81], [-3.912, 8.185, 12.811], [-6.948, 8.206, 12.85], [-0.888, 8.2, 12.854], [2.102, 8.157, 12.859], [-2.563, 10.839, 12.862], [-5.595, 10.829, 12.869], [0.453, 10.835, 12.883], [-0.582, 2.815, 12.895], [-2.786, 14.416, 14.078], [-3.776, 6.395, 14.082], [2.244, 6.373, 14.097], [-0.776, 6.39, 14.096], [-4.116, 11.749, 14.101], [-1.107, 11.761, 14.114], [-2.451, 9.07, 14.12], [0.9, 3.723, 14.128], [-5.454, 9.064, 14.125], [-2.113, 3.737, 14.132], [-0.454, 1.042, 14.144], [0.57, 9.066, 14.146], [-2.658, 12.651, 15.373], [-5.334, 7.281, 15.373], [-2.324, 7.283, 15.376], [-4.326, 15.299, 15.384], [-5.658, 12.641, 15.385], [-3.662, 4.628, 15.386], [-0.649, 4.626, 15.392], [0.685, 7.275, 15.392], [-3.998, 9.965, 15.403], [-0.991, 9.97, 15.412], [-7.011, 9.964, 15.417], [2.019, 9.966, 15.427], [2.191, 8.209, 17.846], [-4.163, 13.562, 17.845], [-2.493, 10.889, 17.846], [-0.82, 8.21, 17.844], [0.852, 5.536, 17.847], [-5.502, 10.888, 17.848], [-3.829, 8.209, 17.842], [-2.159, 5.537, 17.846], [-0.486, 2.863, 17.852], [-6.838, 8.208, 17.843], [-5.168, 5.537, 17.842], [0.515, 10.891, 17.851], [0.64, 9.109, 19.126], [2.314, 6.433, 19.127], [-4.041, 11.786, 19.129], [-2.369, 9.108, 19.126], [-0.698, 6.433, 19.13], [0.975, 3.76, 19.13], [-5.378, 9.107, 19.125], [-3.708, 6.433, 19.129], [-2.036, 3.762, 19.132], [-0.361, 1.082, 19.126], [-2.703, 14.46, 19.128], [-1.033, 11.787, 19.13], [-1.911, 1.979, 20.406], [-4.251, 15.357, 20.409], [-2.58, 12.682, 20.411], [-0.908, 10.003, 20.411], [0.765, 7.331, 20.407], [-5.589, 12.683, 20.409], [-3.916, 10.003, 20.406], [-2.245, 7.329, 20.413], [-0.575, 4.657, 20.414], [-6.927, 10.004, 20.407], [-5.255, 7.33, 20.41], [-3.585, 4.657, 20.413]]}, "structure_relaxed_in_r2scan": {"lattice_angstrom": [[4.013, 8.027, 0.0], [-8.027, 8.027, 0.0], [-1.425, -2.791, 36.622]], "species": ["Ta", "Ta", "Ta", "Ta", "Ta", "Ta", "Ta", "Ta", "Ta", "Ta", "Ta", "Ta", "C", "C", "C", "C", "C", "C", "C", "C", "C", "C", "C", "C", "Ta", "Ta", "Ta", "Ta", "Ta", "Ta", "Ta", "Ta", "Ta", "Ta", "Ta", "Ta", "Ge", "Ge", "Ge", "Ge", "Ge", "Ge", "Ge", "Ge", "Ge", "Ge", "Ge", "Ge", "Ge", "Ge", "Ge", "Ge", "Ge", "Ge", "Ge", "Ge", "Ge", "Ge", "Ge", "Ge", "Ge", "Ge", "Ge", "Ge", "Ge", "Ge", "Ge", "Ge", "Ge", "Ge", "Ge", "Ge", "Ge", "Ge", "Ge", "Ge", "Ge", "Ge", "Ge", "Ge", "Ge", "Ge", "Ge", "Ge", "Ge", "Ge", "Ge", "Ge", "Ge", "Ge", "Ge", "Ge", "Ge", "Ge", "Ge", "Ge", "Ge", "Ge", "Ge", "Ge", "Ge", "Ge", "Ge", "Ge", "Ge", "Ge", "Ge", "Ge", "Ge", "Ge", "Ge", "Ge", "Ge", "Ge", "Ge", "Ge", "Ge", "Ge", "Ge", "Ge", "Ge", "Ge", "Ge", "Ge", "Ge", "Ge", "Ge", "Ge", "Ge", "Ge", "Ge", "Ta", "Ta", "Ta", "Ta", "Ta", "Ta", "Ta", "Ta", "Ta", "Ta", "Ta", "Ta", "C", "C", "C", "C", "C", "C", "C", "C", "C", "C", "C", "C", "Ta", "Ta", "Ta", "Ta", "Ta", "Ta", "Ta", "Ta", "Ta", "Ta", "Ta", "Ta", "Ta", "Ta", "Ta", "Ta", "Ta", "Ta", "Ta", "Ta", "Ta", "Ta", "Ta", "Ta", "C", "C", "C", "C", "C", "C", "C", "C", "C", "C", "C", "C", "Ta", "Ta", "Ta", "Ta", "Ta", "Ta", "Ta", "Ta", "Ta", "Ta", "Ta", "Ta"], "cartesian_positions_angstrom": [[2.422, 8.522, -13.794], [-6.607, 8.531, -13.804], [-3.937, 13.871, -13.797], [-4.926, 5.856, -13.814], [-5.274, 11.201, -13.788], [1.088, 5.841, -13.789], [-1.923, 5.848, -13.796], [-0.25, 3.172, -13.777], [-3.253, 3.171, -13.794], [-0.592, 8.518, -13.793], [-2.255, 11.203, -13.817], [-3.599, 8.527, -13.789], [2.553, 6.745, -12.531], [-6.476, 6.748, -12.555], [-0.134, 1.417, -12.534], [1.204, 4.079, -12.519], [-1.795, 4.067, -12.526], [-0.784, 12.111, -12.561], [0.877, 9.44, -12.543], [-3.814, 12.105, -12.548], [-3.478, 6.749, -12.532], [-5.162, 9.446, -12.527], [-0.455, 6.74, -12.527], [-2.143, 9.455, -12.539], [1.021, 7.672, -11.282], [1.331, 2.32, -11.247], [-5.035, 7.67, -11.27], [-3.323, 4.981, -11.26], [4.032, 7.673, -11.288], [2.655, 4.968, -11.227], [-0.675, 10.35, -11.295], [-2.008, 7.658, -11.273], [-1.689, 2.301, -11.225], [-2.325, 12.979, -11.312], [-3.672, 10.344, -11.277], [-0.356, 4.979, -11.243], [-0.458, 8.723, -9.211], [-3.565, 8.684, -9.2], [-3.69, 13.889, -9.167], [-6.527, 8.628, -9.13], [-1.834, 6.125, -9.07], [-4.856, 5.784, -9.155], [2.556, 8.528, -9.13], [1.112, 6.029, -9.085], [-2.151, 11.292, -9.062], [-5.992, 11.541, -8.845], [-1.926, 3.536, -8.844], [4.042, 8.061, -7.124], [-4.001, 11.914, -7.261], [0.025, 3.905, -7.235], [-3.992, 3.947, -7.306], [-0.73, 8.058, -6.841], [-3.267, 8.023, -6.849], [0.004, 2.016, -5.657], [-0.019, 5.94, -5.74], [-0.029, 10.082, -5.66], [-3.972, 5.921, -5.722], [-3.989, 10.033, -5.653], [-4.031, 13.954, -5.74], [-6.02, 6.02, -4.257], [-6.02, 10.033, -4.257], [2.007, 6.02, -4.257], [-2.007, 2.007, -4.257], [-2.007, 6.02, -4.257], [-2.007, 10.033, -4.257], [-6.02, 8.027, -2.838], [-6.02, 12.04, -2.838], [2.007, 8.027, -2.838], [-2.007, 4.013, -2.838], [-2.007, 8.027, -2.838], [-2.007, 12.04, -2.838], [-4.013, 4.013, -1.419], [-4.013, 8.027, -1.419], [-4.013, 12.04, -1.419], [-8.027, 8.027, -1.419], [0.0, 4.013, -1.419], [0.0, 8.027, -1.419], [-4.013, 6.02, 0.0], [-4.013, 10.033, 0.0], [-4.013, 14.047, 0.0], [0.0, 2.007, 0.0], [0.0, 6.02, 0.0], [0.0, 10.033, 0.0], [-2.007, 2.007, 1.419], [-2.007, 6.02, 1.419], [-2.007, 10.033, 1.419], [-6.02, 6.02, 1.419], [-6.02, 10.033, 1.419], [2.007, 6.02, 1.419], [-2.007, 4.013, 2.838], [-2.007, 8.027, 2.838], [-2.007, 12.04, 2.838], [-6.02, 8.027, 2.838], [-6.02, 12.04, 2.838], [2.007, 8.027, 2.838], [-8.027, 8.027, 4.257], [0.0, 4.013, 4.257], [0.0, 8.027, 4.257], [-4.013, 4.013, 4.257], [-4.013, 8.027, 4.257], [-4.013, 12.04, 4.257], [0.024, 1.999, 5.741], [-0.014, 6.018, 5.693], [-0.004, 10.036, 5.755], [-4.011, 5.968, 5.632], [-4.004, 10.031, 5.646], [-4.023, 14.1, 5.621], [-6.026, 6.04, 7.02], [-2.046, 5.969, 7.102], [2.026, 6.08, 7.06], [-5.946, 10.029, 7.17], [-2.069, 10.046, 7.191], [-1.984, 2.017, 7.205], [-5.304, 12.131, 8.305], [-2.791, 12.148, 8.316], [-5.261, 7.955, 8.349], [-2.742, 7.956, 8.353], [-2.07, 4.051, 8.69], [2.06, 7.968, 8.66], [-3.673, 4.585, 10.663], [-0.575, 4.597, 10.684], [-4.493, 15.482, 10.705], [-0.941, 10.138, 10.624], [0.828, 2.086, 10.631], [0.601, 7.503, 10.701], [-4.048, 10.044, 10.667], [-5.668, 12.555, 10.71], [-2.509, 12.628, 10.712], [-2.405, 7.43, 10.75], [-5.505, 7.509, 10.763], [1.924, 10.061, 10.757], [-4.242, 13.639, 12.783], [-2.237, 5.617, 12.794], [-5.253, 5.631, 12.824], [0.792, 5.615, 12.803], [-3.924, 8.297, 12.835], [-6.962, 8.317, 12.846], [-0.896, 8.304, 12.833], [2.092, 8.291, 12.885], [-2.555, 10.955, 12.855], [-5.592, 10.954, 12.859], [0.441, 10.984, 12.9], [-0.577, 2.946, 12.896], [-2.78, 14.548, 14.093], [-3.782, 6.527, 14.102], [2.241, 6.517, 14.108], [-0.765, 6.525, 14.09], [-4.117, 11.884, 14.099], [-1.11, 11.894, 14.125], [-2.447, 9.197, 14.117], [0.902, 3.859, 14.122], [-5.469, 9.197, 14.123], [-2.109, 3.87, 14.136], [-0.454, 1.184, 14.149], [0.558, 9.206, 14.142], [-2.664, 12.794, 15.363], [-5.34, 7.434, 15.367], [-2.322, 7.438, 15.36], [-4.332, 15.459, 15.372], [-5.659, 12.791, 15.361], [-3.661, 4.777, 15.373], [-0.644, 4.779, 15.368], [0.681, 7.432, 15.383], [-3.998, 10.115, 15.374], [-0.995, 10.119, 15.394], [-7.01, 10.119, 15.393], [2.014, 10.122, 15.407], [2.224, 8.352, 17.83], [-4.131, 13.705, 17.824], [-2.46, 11.03, 17.823], [-0.787, 8.352, 17.826], [0.889, 5.677, 17.826], [-5.465, 11.03, 17.819], [-3.795, 8.352, 17.82], [-2.123, 5.679, 17.827], [-0.452, 3.005, 17.83], [-6.806, 8.353, 17.825], [-5.136, 5.679, 17.823], [0.549, 11.03, 17.833], [0.673, 9.258, 19.102], [2.347, 6.584, 19.098], [-4.011, 11.939, 19.095], [-2.338, 9.259, 19.098], [-0.661, 6.582, 19.098], [1.008, 3.91, 19.1], [-5.346, 9.261, 19.096], [-3.673, 6.584, 19.097], [-2.002, 3.91, 19.104], [-0.329, 1.234, 19.102], [-2.671, 14.612, 19.097], [-1.0, 11.937, 19.098], [-1.881, 2.139, 20.378], [-4.219, 15.516, 20.37], [-2.547, 12.842, 20.367], [-0.877, 10.165, 20.372], [0.799, 7.487, 20.372], [-5.557, 12.841, 20.37], [-3.887, 10.17, 20.366], [-2.212, 7.489, 20.371], [-0.543, 4.815, 20.376], [-6.897, 10.168, 20.37], [-5.223, 7.492, 20.369], [-3.556, 4.816, 20.374]]}}, {"contact_face": "(0001)", "contact_strains_percent": [5.4, 1.4], "area_angstrom2": 80.5, "formula": "C27Ge76Ta56", "electron_barrier_eV": 0.5, "hole_barrier_eV": 0.15, "interface_energy_J_per_m2": 1.47, "depth_of_the_deepest_atom_whose_bonding_differs_from_the_bulks_angstrom": 4.4, "k_mesh": [6, 2, 1], "largest_force_eV_per_angstrom": 0.157, "relaxation_settled": true, "thickest_mixed_layer_angstrom": 0.6, "contact_atoms": 83, "contact_atoms_over_3.6_angstrom_from_the_semiconductors": 58, "structure_from_the_learned_potential": {"lattice_angstrom": [[4.013, 4.013, 0.0], [-12.04, 8.027, 0.0], [1.768, -1.082, 35.563]], "species": ["Ta", "Ta", "Ta", "Ta", "Ta", "Ta", "Ta", "Ta", "Ta", "C", "C", "C", "C", "C", "C", "C", "C", "C", "Ta", "Ta", "Ta", "Ta", "Ta", "Ta", "Ta", "Ta", "Ta", "Ge", "Ge", "Ge", "Ge", "Ge", "Ge", "Ge", "Ge", "Ta", "Ge", "Ge", "Ge", "Ge", "Ge", "Ge", "Ge", "Ge", "Ge", "Ge", "Ge", "Ge", "Ge", "Ge", "Ge", "Ge", "Ge", "Ge", "Ge", "Ge", "Ge", "Ge", "Ge", "Ge", "Ge", "Ge", "Ge", "Ge", "Ge", "Ge", "Ge", "Ge", "Ge", "Ge", "Ge", "Ge", "Ge", "Ge", "Ge", "Ge", "Ge", "Ge", "Ge", "Ge", "Ge", "Ge", "Ge", "Ge", "Ge", "Ge", "Ge", "Ge", "Ge", "Ge", "Ge", "Ge", "Ge", "Ge", "Ge", "Ge", "Ta", "Ge", "Ge", "Ge", "Ge", "Ge", "Ge", "Ge", "Ge", "Ta", "Ta", "Ta", "Ta", "Ta", "Ta", "Ta", "Ta", "Ta", "C", "C", "C", "C", "C", "C", "C", "C", "C", "Ta", "Ta", "Ta", "Ta", "Ta", "Ta", "Ta", "Ta", "Ta", "Ta", "Ta", "Ta", "Ta", "Ta", "Ta", "Ta", "Ta", "Ta", "C", "C", "C", "C", "C", "C", "C", "C", "C", "Ta", "Ta", "Ta", "Ta", "Ta", "Ta", "Ta", "Ta", "Ta"], "cartesian_positions_angstrom": [[-0.686, 4.063, -14.911], [2.443, 4.956, -14.901], [-3.817, 3.186, -14.894], [-8.264, 7.63, -14.874], [1.542, 1.811, -14.884], [-7.371, 10.746, -14.875], [-2.925, 6.321, -14.875], [-5.125, 8.548, -14.86], [-6.033, 5.42, -14.862], [1.085, 3.605, -13.712], [-2.013, 2.719, -13.7], [-1.139, 5.874, -13.695], [-6.451, 7.194, -13.664], [-8.746, 9.4, -13.654], [0.227, 0.479, -13.66], [-5.575, 10.337, -13.642], [-4.269, 4.988, -13.647], [-3.345, 8.102, -13.625], [-2.455, 4.513, -12.547], [-6.96, 8.958, -12.495], [0.628, 5.383, -12.522], [2.862, 3.204, -12.508], [-0.224, 2.269, -12.481], [-1.545, 7.636, -12.461], [-4.666, 6.781, -12.421], [-7.786, 5.906, -12.408], [-10.044, 8.045, -12.419], [-0.692, 3.992, -10.594], [-1.706, 1.204, -10.483], [-3.704, 3.021, -10.474], [-7.777, 10.407, -10.378], [-5.262, 9.152, -10.35], [-2.958, 6.215, -10.336], [-5.951, 5.721, -10.287], [1.568, 2.077, -10.272], [-7.882, 7.694, -10.056], [-10.322, 7.91, -9.02], [-1.996, 7.89, -8.672], [-2.281, 4.248, -8.731], [1.902, 3.898, -8.462], [-5.81, 7.679, -8.437], [-8.065, 8.036, -7.279], [-8.02, 12.033, -7.158], [-0.182, 4.068, -7.123], [-3.87, 8.016, -7.027], [-4.112, 4.022, -7.044], [-0.008, 2.029, -5.716], [-8.038, 6.088, -5.72], [-8.013, 10.009, -5.745], [0.002, 6.016, -5.658], [-4.009, 6.019, -5.634], [-6.02, 10.033, -4.257], [-2.007, 6.02, -4.257], [-6.02, 6.02, -4.257], [2.007, 2.007, -4.257], [-2.007, 2.007, -4.257], [-10.033, 8.027, -2.838], [-2.007, 8.027, -2.838], [-6.02, 8.027, -2.838], [2.007, 4.013, -2.838], [-2.007, 4.013, -2.838], [-4.013, 8.027, -1.419], [0.0, 4.013, -1.419], [-4.013, 4.013, -1.419], [-8.027, 8.027, -1.419], [4.013, 4.013, -1.419], [-8.027, 6.02, 0.0], [0.0, 6.02, 0.0], [-4.013, 6.02, 0.0], [-8.027, 10.033, 0.0], [0.0, 2.007, 0.0], [-2.007, 6.02, 1.419], [2.007, 2.007, 1.419], [-2.007, 2.007, 1.419], [-6.02, 6.02, 1.419], [-6.02, 10.033, 1.419], [-2.007, 8.027, 2.838], [2.007, 4.013, 2.838], [-2.007, 4.013, 2.838], [-6.02, 8.027, 2.838], [-10.033, 8.027, 2.838], [0.0, 4.013, 4.257], [-8.027, 8.027, 4.257], [4.013, 4.013, 4.257], [-4.013, 4.013, 4.257], [-4.013, 8.027, 4.257], [0.045, 6.003, 5.696], [-7.932, 10.026, 5.776], [-0.119, 2.018, 5.648], [-3.993, 6.032, 5.599], [-7.962, 6.016, 5.74], [-2.044, 6.375, 7.004], [1.902, 2.223, 6.986], [-5.867, 6.12, 7.148], [-2.016, 2.122, 7.332], [-5.567, 9.956, 7.656], [-8.012, 10.204, 8.576], [-6.026, 4.268, 8.77], [-5.046, 7.798, 8.866], [2.261, 4.189, 8.865], [-10.465, 8.646, 8.891], [-7.94, 7.436, 8.906], [0.201, 6.679, 9.074], [-2.749, 5.252, 9.037], [-0.646, 3.522, 9.004], [-5.599, 9.753, 10.924], [-3.365, 7.426, 10.971], [1.065, 2.978, 11.004], [-7.869, 11.886, 10.996], [-6.485, 6.604, 11.032], [-4.274, 4.335, 11.047], [-8.729, 8.844, 11.039], [-2.032, 2.108, 11.102], [-1.101, 5.238, 11.081], [-3.826, 9.256, 12.135], [-6.905, 8.382, 12.168], [-10.074, 7.45, 12.193], [-4.702, 6.144, 12.212], [-0.241, 1.656, 12.233], [0.662, 4.761, 12.25], [-1.596, 7.025, 12.24], [-2.484, 3.895, 12.251], [-9.187, 10.593, 12.249], [-5.139, 7.939, 13.39], [-8.276, 7.02, 13.395], [-6.068, 4.8, 13.413], [-7.367, 10.13, 13.415], [-10.516, 9.226, 13.432], [-2.936, 5.688, 13.44], [-0.691, 3.446, 13.459], [0.19, 6.578, 13.463], [2.426, 4.322, 13.455], [-6.488, 6.57, 15.831], [-3.372, 7.462, 15.843], [-8.718, 8.791, 15.836], [-5.596, 9.69, 15.829], [1.084, 2.994, 15.853], [-7.834, 11.91, 15.846], [-1.143, 5.231, 15.858], [-2.037, 2.109, 15.858], [-4.268, 4.34, 15.852], [-6.936, 8.347, 17.046], [-3.817, 9.245, 17.049], [-9.166, 10.572, 17.052], [-10.057, 7.45, 17.048], [0.637, 4.783, 17.063], [-0.251, 1.657, 17.058], [-1.594, 7.018, 17.064], [-2.487, 3.895, 17.066], [-4.712, 6.126, 17.057], [-5.162, 7.903, 18.267], [-6.053, 4.789, 18.271], [-7.384, 10.123, 18.26], [-8.28, 7.004, 18.263], [2.423, 4.33, 18.26], [-10.506, 9.232, 18.257], [0.186, 6.567, 18.274], [-0.705, 3.443, 18.266], [-2.933, 5.681, 18.275]]}, "structure_relaxed_in_r2scan": {"lattice_angstrom": [[4.013, 4.013, 0.0], [-12.04, 8.027, 0.0], [1.825, -0.962, 35.568]], "species": ["Ta", "Ta", "Ta", "Ta", "Ta", "Ta", "Ta", "Ta", "Ta", "C", "C", "C", "C", "C", "C", "C", "C", "C", "Ta", "Ta", "Ta", "Ta", "Ta", "Ta", "Ta", "Ta", "Ta", "Ge", "Ge", "Ge", "Ge", "Ge", "Ge", "Ge", "Ge", "Ta", "Ge", "Ge", "Ge", "Ge", "Ge", "Ge", "Ge", "Ge", "Ge", "Ge", "Ge", "Ge", "Ge", "Ge", "Ge", "Ge", "Ge", "Ge", "Ge", "Ge", "Ge", "Ge", "Ge", "Ge", "Ge", "Ge", "Ge", "Ge", "Ge", "Ge", "Ge", "Ge", "Ge", "Ge", "Ge", "Ge", "Ge", "Ge", "Ge", "Ge", "Ge", "Ge", "Ge", "Ge", "Ge", "Ge", "Ge", "Ge", "Ge", "Ge", "Ge", "Ge", "Ge", "Ge", "Ge", "Ge", "Ge", "Ge", "Ge", "Ge", "Ta", "Ge", "Ge", "Ge", "Ge", "Ge", "Ge", "Ge", "Ge", "Ta", "Ta", "Ta", "Ta", "Ta", "Ta", "Ta", "Ta", "Ta", "C", "C", "C", "C", "C", "C", "C", "C", "C", "Ta", "Ta", "Ta", "Ta", "Ta", "Ta", "Ta", "Ta", "Ta", "Ta", "Ta", "Ta", "Ta", "Ta", "Ta", "Ta", "Ta", "Ta", "C", "C", "C", "C", "C", "C", "C", "C", "C", "Ta", "Ta", "Ta", "Ta", "Ta", "Ta", "Ta", "Ta", "Ta"], "cartesian_positions_angstrom": [[-0.694, 4.062, -14.9], [2.437, 4.939, -14.879], [-3.824, 3.199, -14.885], [-8.27, 7.619, -14.821], [1.534, 1.784, -14.854], [-7.382, 10.725, -14.835], [-2.916, 6.33, -14.872], [-5.136, 8.545, -14.836], [-6.034, 5.419, -14.847], [1.076, 3.605, -13.699], [-2.025, 2.727, -13.722], [-1.135, 5.877, -13.704], [-6.448, 7.188, -13.635], [-8.749, 9.382, -13.627], [0.209, 0.477, -13.636], [-5.573, 10.324, -13.616], [-4.276, 4.989, -13.65], [-3.35, 8.096, -13.629], [-2.473, 4.53, -12.548], [-6.947, 8.95, -12.433], [0.631, 5.418, -12.543], [2.856, 3.165, -12.475], [-0.247, 2.284, -12.481], [-1.568, 7.64, -12.422], [-4.657, 6.78, -12.428], [-7.755, 5.887, -12.379], [-10.062, 8.007, -12.36], [-0.715, 4.074, -10.55], [-1.704, 1.135, -10.504], [-3.634, 3.1, -10.451], [-7.86, 10.393, -10.335], [-5.315, 9.374, -10.301], [-3.014, 6.128, -10.291], [-5.936, 5.762, -10.28], [1.42, 2.161, -10.282], [-7.817, 7.69, -9.969], [-10.333, 7.935, -9.129], [-1.932, 7.875, -8.753], [-2.105, 4.276, -8.533], [1.894, 3.882, -8.443], [-5.797, 7.855, -8.358], [-8.022, 8.035, -7.232], [-7.989, 12.024, -7.193], [-0.11, 4.074, -7.018], [-3.8, 7.996, -7.034], [-4.078, 3.988, -7.081], [-0.0, 1.996, -5.695], [-8.025, 6.064, -5.713], [-8.005, 10.014, -5.738], [0.003, 6.038, -5.623], [-4.02, 5.993, -5.648], [-6.02, 10.033, -4.257], [-2.007, 6.02, -4.257], [-6.02, 6.02, -4.257], [2.007, 2.007, -4.257], [-2.007, 2.007, -4.257], [-10.033, 8.027, -2.838], [-2.007, 8.027, -2.838], [-6.02, 8.027, -2.838], [2.007, 4.013, -2.838], [-2.007, 4.013, -2.838], [-4.013, 8.027, -1.419], [0.0, 4.013, -1.419], [-4.013, 4.013, -1.419], [-8.027, 8.027, -1.419], [4.013, 4.013, -1.419], [-8.027, 6.02, 0.0], [0.0, 6.02, 0.0], [-4.013, 6.02, 0.0], [-8.027, 10.033, 0.0], [0.0, 2.007, 0.0], [-2.007, 6.02, 1.419], [2.007, 2.007, 1.419], [-2.007, 2.007, 1.419], [-6.02, 6.02, 1.419], [-6.02, 10.033, 1.419], [-2.007, 8.027, 2.838], [2.007, 4.013, 2.838], [-2.007, 4.013, 2.838], [-6.02, 8.027, 2.838], [-10.033, 8.027, 2.838], [0.0, 4.013, 4.257], [-8.027, 8.027, 4.257], [4.013, 4.013, 4.257], [-4.013, 4.013, 4.257], [-4.013, 8.027, 4.257], [0.024, 6.001, 5.687], [-7.941, 10.014, 5.736], [-0.118, 2.014, 5.644], [-3.99, 6.031, 5.592], [-7.974, 6.019, 5.768], [-2.044, 6.386, 7.001], [1.94, 2.064, 6.913], [-5.864, 6.137, 7.144], [-2.029, 2.021, 7.272], [-5.561, 9.982, 7.735], [-8.033, 10.236, 8.532], [-6.044, 4.261, 8.726], [-5.013, 7.79, 8.88], [2.221, 4.156, 8.873], [-10.426, 8.522, 8.871], [-7.904, 7.471, 8.906], [0.224, 6.647, 9.08], [-2.757, 5.302, 9.062], [-0.712, 3.404, 9.035], [-5.549, 9.84, 10.847], [-3.37, 7.474, 10.956], [1.044, 3.033, 11.026], [-7.887, 11.927, 10.984], [-6.482, 6.678, 11.021], [-4.272, 4.351, 11.059], [-8.733, 8.894, 11.006], [-2.033, 2.121, 11.12], [-1.1, 5.256, 11.091], [-3.824, 9.312, 12.138], [-6.909, 8.42, 12.16], [-10.076, 7.5, 12.187], [-4.693, 6.18, 12.207], [-0.244, 1.692, 12.253], [0.65, 4.786, 12.291], [-1.598, 7.062, 12.239], [-2.491, 3.924, 12.271], [-9.196, 10.628, 12.236], [-5.131, 8.007, 13.366], [-8.282, 7.074, 13.388], [-6.061, 4.866, 13.4], [-7.36, 10.172, 13.381], [-10.506, 9.267, 13.424], [-2.93, 5.736, 13.433], [-0.708, 3.48, 13.47], [0.183, 6.605, 13.467], [2.425, 4.356, 13.461], [-6.474, 6.64, 15.831], [-3.357, 7.534, 15.842], [-8.696, 8.864, 15.84], [-5.572, 9.76, 15.834], [1.108, 3.066, 15.859], [-7.803, 11.982, 15.851], [-1.129, 5.306, 15.862], [-2.016, 2.178, 15.865], [-4.248, 4.413, 15.853], [-6.909, 8.42, 17.058], [-3.793, 9.316, 17.061], [-9.139, 10.643, 17.063], [-10.028, 7.526, 17.06], [0.662, 4.855, 17.07], [-0.224, 1.727, 17.072], [-1.57, 7.093, 17.067], [-2.465, 3.969, 17.071], [-4.69, 6.198, 17.064], [-5.128, 7.981, 18.284], [-6.025, 4.864, 18.285], [-7.349, 10.201, 18.28], [-8.243, 7.083, 18.288], [2.458, 4.405, 18.276], [-10.467, 9.307, 18.276], [0.211, 6.641, 18.285], [-0.672, 3.514, 18.276], [-2.908, 5.753, 18.285]]}}], "notes_on_the_results": {"notes": ["at hole barriers under 0.02 eV the Fermi level is inside r²SCAN's own valence band, whose holes may hold the barrier up", "the search could add or remove atoms at the chemical potentials given, as if from a reservoir, and the interface energy includes what that gained; had the two crystals been their only source, with pure elements left over, the same cells would give 1.41 J/m², or less if those elements reacted in turn"]}, "run_times": ["structure search with the learned potential PET-MAD, 4 runs (96 to 203 atoms): 361 to 742 s each on 16 vCPUs (Intel Xeon).", "r²SCAN relaxation in our DFT code, 2 runs (159 to 203 atoms): 405 to 727 s each on 16 vCPUs (AMD EPYC, Intel Xeon).", "r²SCAN single point in our DFT code (203 atoms): 671 s on 60 vCPUs (AMD EPYC).", "r²SCAN single point in our DFT code (159 atoms): 285 s on 16 vCPUs (Intel Xeon)."]}